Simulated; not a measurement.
{"material": "amorphous Sb₄₀Ge₁₄Se₄₆", "family": "selector and phase-change alloys", "design": {"base": "Se", "second": "Ge", "second_percent": 14, "third": "Sb", "third_percent": 40, "fourth": null, "fourth_percent": 0}, "nominal_atomic_percent": {"Ge": 14.0, "Sb": 40.0, "Se": 46.0}, "method": "One cell of this glass, which learned potentials quenched from the melt and DFT then relaxed. One cell's values scatter about the glass's. The melts were cooled under a load, which was chosen to bring six trial glasses near their measured densities. So fast a quench leaves more disorder than a real glass has, and the composition may really crystallise or unmix. VASP then calculated the cells in r²SCAN+rVV10 at one k-point, without spin. A cell counts as relaxed if no force is over 0.15 eV/Å. A learned potential proposes how the ions follow a strain or a field, and directions in which it slides are pinned. That can leave one cell's modulus a fifth too high. The moduli are Voigt's averages, an upper bound. Neighbours are counted within 0.4 Å of the sum of their covalent radii but not across four-membered rings, and their means are over the atoms. The mean bond length averages each kind of bond's median. The formation energy is from the elements' crystals and molecules, whose runs had their own cutoff and k-meshes, with no correction. The electrons' responses are plain r²SCAN's. The spectrum is of independent electrons on a finer mesh, with the empty bands raised by HSE06's shift. Tauc's line is fitted where α is 100,000 to 400,000 per cm. The index is at 1550 nm, from that spectrum alone. The index leaves out the defects' absorption, below the Tauc gap or under 0.25 eV in r²SCAN. A nearly gapless cell's index can be a fifth from the others'.", "check_against_measurements": {"summary": "Against measurements on chalcogenide films and glasses, this method's mean error, and its root-mean-square error in a change, were: density 3% low and 4% (32 cases, and 1 with no value); Young's modulus 14% low and 20% (32 cases); index 7% high and 11% (18 cases); dielectric constant κ 4% high and 24% (8 cases, and 2 with no value); Tauc gap 22% low and 29% (27 cases). Over amorphous materials of all sorts, they were 1% high and 2% for 50 bond lengths, and 1% high and 13% for 53 coordination numbers. Between like materials the Tauc gap did no better than predicting no change. There were too few cases to judge dielectric constant κ. No formation energy or thermal conductivity was compared.", "properties": {"density": {"bar": "met", "least_change_taken_as_resolved": "10%"}, "Young's modulus": {"bar": "missed, with an error in a change of 20%, against a bar of 13% and 44% for predicting no change", "least_change_taken_as_resolved": "22%"}, "refractive index": {"bar": "missed, with an error in a change of 11%, against a bar of 3.5% and 22% for predicting no change", "least_change_taken_as_resolved": "13%"}, "mean bond length": {"bar": "missed, with an error in a change of 2.7% among films, against a bar of 2% and 22% for predicting no change", "least_change_taken_as_resolved": "4%"}, "mean coordination number": {"bar": "missed, with an error in a change of 13% (15% among films), against a bar of 10% and 69% for predicting no change", "least_change_taken_as_resolved": "17%"}}, "failed": {"Tauc gap, between like materials": "an error in a change of 29%, against a bar of 9% and 24% for predicting no change"}}, "atoms_in_the_cell": {"Ge": 14, "Sb": 40, "Se": 46}, "density_g_per_cm3": 5.174, "youngs_modulus_gpa": 23.284, "mean_coordination": 2.76, "mean_bond_length_angstrom": 2.628, "formation_energy_ev_per_atom": -0.11, "bulk_modulus_gpa": 18.039, "shear_modulus_gpa": 9.061, "failures": [], "structure_from_the_learned_potential": {"cubic_cell_side_angstrom": 14.444, "positions_angstrom": {"Ge": [[4.936, 5.389, 6.608], [2.253, 13.359, 6.925], [1.394, 7.146, 14.055], [13.326, 13.632, 0.88], [4.39, 4.614, 0.285], [4.48, 1.885, 7.682], [8.102, 11.332, 12.264], [4.24, 11.847, 3.193], [13.742, 0.788, 3.87], [2.705, 1.636, 13.578], [4.46, 12.326, 7.401], [12.901, 6.407, 11.851], [9.519, 0.113, 12.853], [9.196, 4.066, 8.792]], "Sb": [[6.239, 8.736, 9.695], [4.355, 8.71, 5.424], [0.212, 9.522, 0.009], [11.012, 11.525, 9.859], [9.247, 3.856, 12.494], [3.463, 1.5, 10.193], [11.192, 8.653, 9.476], [9.465, 4.199, 2.684], [0.653, 4.369, 3.904], [12.032, 13.784, 12.069], [6.564, 7.628, 13.406], [0.658, 8.889, 9.851], [10.784, 9.874, 5.911], [7.273, 14.282, 2.502], [6.69, 3.445, 5.989], [2.9, 10.446, 13.824], [2.25, 12.244, 11.604], [0.676, 1.073, 9.693], [12.901, 1.469, 13.944], [7.532, 13.804, 5.808], [0.428, 12.75, 8.788], [6.731, 4.59, 3.289], [8.99, 1.324, 8.96], [11.853, 3.475, 11.063], [9.565, 10.202, 2.108], [13.252, 12.632, 6.336], [6.277, 1.688, 0.513], [1.887, 0.041, 3.225], [4.723, 13.653, 11.408], [9.706, 1.369, 3.119], [4.327, 2.921, 2.311], [0.787, 0.222, 12.424], [3.953, 10.472, 9.272], [4.893, 8.743, 1.453], [4.884, 6.698, 11.24], [11.973, 6.926, 2.61], [9.037, 7.711, 11.771], [10.69, 4.34, 5.306], [6.726, 7.522, 3.444], [1.431, 6.165, 7.223]], "Se": [[13.443, 8.936, 12.112], [0.104, 6.789, 3.094], [5.994, 14.106, 8.049], [2.471, 1.22, 6.419], [5.484, 11.38, 5.46], [12.307, 13.52, 3.012], [9.868, 9.935, 12.963], [13.295, 9.257, 7.981], [10.638, 6.363, 13.304], [2.834, 8.195, 12.221], [12.271, 11.977, 14.042], [7.86, 5.053, 10.51], [14.274, 4.304, 6.379], [8.562, 5.217, 6.748], [10.645, 12.274, 7.369], [0.673, 6.311, 9.768], [2.946, 9.649, 3.112], [8.699, 10.484, 4.562], [14.413, 5.371, 13.504], [12.983, 2.967, 3.061], [3.363, 4.649, 8.223], [13.185, 0.773, 6.163], [11.379, 4.939, 8.983], [12.077, 9.53, 2.618], [9.372, 8.594, 7.666], [5.989, 10.322, 12.203], [8.727, 7.756, 1.745], [1.453, 12.369, 4.913], [8.027, 13.038, 13.922], [10.119, 1.648, 0.184], [8.499, 12.178, 10.085], [5.71, 0.637, 4.455], [4.447, 14.409, 14.073], [9.267, 1.34, 5.874], [1.817, 2.304, 1.221], [1.184, 12.966, 1.21], [2.549, 9.421, 7.348], [11.317, 6.883, 5.097], [3.764, 3.569, 12.644], [3.592, 6.126, 4.762], [11.49, 1.242, 9.685], [6.068, 7.443, 7.271], [2.966, 6.312, 1.217], [6.22, 10.968, 1.886], [8.012, 1.508, 11.493], [6.708, 5.159, 14.441]]}}, "structure_relaxed_by_dft": {"cubic_cell_side_angstrom": 14.511, "positions_angstrom": {"Ge": [[4.803, 5.454, 6.839], [2.511, 13.682, 6.874], [1.653, 7.052, 13.883], [13.261, 13.901, 0.92], [4.541, 4.528, 0.27], [4.961, 1.744, 8.102], [8.17, 11.284, 12.333], [4.182, 11.84, 3.295], [13.654, 1.106, 3.879], [2.651, 1.611, 13.869], [4.484, 12.314, 7.4], [12.927, 6.519, 12.063], [9.669, 0.079, 12.876], [9.27, 4.012, 8.715]], "Sb": [[6.107, 8.979, 9.846], [4.105, 8.599, 5.466], [0.437, 9.3, 0.101], [10.997, 11.594, 9.811], [9.377, 3.82, 12.429], [3.725, 1.082, 10.414], [11.311, 8.714, 9.471], [9.281, 4.199, 2.546], [0.652, 4.45, 3.942], [12.183, 13.806, 12.152], [6.601, 7.52, 13.451], [0.744, 8.771, 9.976], [10.911, 10.052, 5.98], [7.318, 14.12, 2.363], [6.475, 3.48, 5.999], [2.805, 10.922, 14.316], [1.973, 12.035, 11.922], [0.968, 1.302, 9.671], [13.059, 1.547, 13.823], [7.522, 13.649, 5.7], [0.701, 13.055, 8.736], [6.683, 4.889, 3.457], [9.294, 1.262, 8.992], [12.039, 3.661, 10.956], [9.657, 10.146, 2.092], [13.612, 12.896, 6.267], [6.29, 1.562, 0.539], [1.696, 0.633, 2.949], [4.597, 12.984, 11.331], [9.551, 1.388, 3.082], [4.701, 3.042, 2.454], [0.833, 0.323, 12.389], [3.799, 10.796, 9.478], [4.815, 8.843, 1.374], [5.022, 6.603, 11.137], [12.14, 6.887, 2.696], [9.119, 7.685, 11.885], [10.757, 4.169, 5.077], [6.729, 7.83, 3.464], [1.316, 6.258, 7.203]], "Se": [[13.632, 9.039, 12.279], [0.174, 6.938, 3.3], [6.2, 14.014, 8.015], [3.06, 1.465, 6.553], [5.452, 11.183, 5.541], [12.212, 13.888, 3.063], [9.955, 9.907, 13.047], [13.411, 9.638, 8.204], [10.694, 6.385, 13.517], [2.912, 7.907, 11.995], [12.226, 12.148, 14.243], [7.967, 4.965, 10.463], [14.351, 4.238, 6.372], [8.482, 5.035, 6.671], [10.672, 12.373, 7.358], [0.073, 6.305, 9.579], [2.88, 9.572, 3.074], [8.825, 10.545, 4.548], [14.493, 5.398, 13.607], [12.844, 3.296, 3.076], [3.215, 4.969, 8.53], [13.365, 0.976, 6.228], [11.448, 4.938, 8.797], [12.149, 9.492, 2.611], [9.515, 8.634, 7.628], [6.051, 10.238, 12.394], [8.701, 7.724, 1.738], [1.501, 12.813, 4.903], [8.097, 13.1, 13.868], [10.094, 1.688, 0.053], [8.438, 12.041, 10.109], [5.657, 0.25, 4.268], [4.166, 0.02, 0.342], [9.034, 1.294, 5.734], [1.336, 2.596, 1.078], [1.017, 13.227, 1.306], [2.375, 9.261, 7.219], [11.368, 6.69, 5.147], [3.853, 3.388, 12.787], [3.418, 5.944, 4.907], [11.767, 1.304, 9.759], [6.002, 7.487, 7.325], [3.125, 6.302, 1.113], [6.221, 11.049, 1.991], [8.209, 1.475, 11.396], [6.858, 5.021, 14.382]]}}, "run_times": ["melt and quench on a learned NEP in LAMMPS, and an anneal on PET-MAD-S 1.6, 6 runs (100 atoms): 788 to 822 s each on 4 vCPUs (Intel Xeon).", "r²SCAN+rVV10 relaxation in VASP, 6 runs (100 atoms): 768 to 3,646 s each on 16 vCPUs (AMD EPYC, Intel Xeon).", "r²SCAN response to a field in VASP, 2 runs (100 atoms): 4,082 to 4,621 s each on 16 vCPUs (AMD EPYC).", "r²SCAN+rVV10 force constants in VASP, 2 runs (100 atoms): 488 to 552 s each on 16 vCPUs (AMD EPYC, Intel Xeon).", "r²SCAN+rVV10 elastic constants in VASP, 6 runs (100 atoms): 1,013 to 1,482 s each on 16 vCPUs (AMD EPYC).", "HSE06 levels in VASP, 4 runs (100 atoms): 192 to 231 s each on 16 vCPUs (AMD EPYC).", "r²SCAN optical spectrum in VASP, 4 runs (100 atoms): 593 to 799 s each on 16 vCPUs (AMD EPYC).", "r²SCAN response to a field in VASP, with no result, 2 runs: 109 to 8,851 s each on 16 vCPUs (AMD EPYC)."]}